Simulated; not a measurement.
{"formula": "Nb4VNi4P4", "space_group": "I4/m", "property": "Bader charges", "method": {"name": "r²SCAN, with Bader's analysis of the density", "program": "our DFT code", "known_error": "In our tests on over 100 crystals, our DFT code's and VASP's mean charges of an element differed by 0.01 e in the median, and by about 0.3 e at most, in perchlorates, where our DFT code's match a calculation with all the electrons."}, "notes": ["A Bader charge is not an oxidation state: in a salt it's usually smaller, and in an alloy it also counts how the atoms share the space.", "Our own script averages the atoms' charges, and gives any maximum of the density on a bond between two like atoms of a non-metal or metalloid to those atoms.", "Electrons between the atoms, as in an electride, count as an atom's unless the density has a maximum there."], "values": {"mean_charges_e": {"Nb": 1.13, "V": 0.76, "Ni": -0.1, "P": -1.23}, "mean_basin_volumes_Å3": {"Nb": 13.4, "V": 11.2, "Ni": 10.7, "P": 15.2}}, "structure": {"cell": {"a": 9.793, "c": 3.514}, "sites": [["Nb", "8h", 0.308, 0.3725, 0], ["V", "2a", 0, 0, 0], ["Ni", "8h", 0.1098, 0.5851, 0], ["P", "8h", 0.0557, 0.2569, 0]], "relaxed_in": "r²SCAN", "starting_structure": "a calculated one, made by putting other elements into a structure from the Materials Project or the Crystallography Open Database and relaxing it with the learned potential PET-OMat"}, "ground_state": {"method": "r²SCAN", "program": "our DFT code", "energy_above_hull_meV_per_atom": 0, "magnetic_order": "none"}, "run_times": {"this_property": ["Our DFT code, r²SCAN single point with Bader charges (13 atoms, 648 k-points): 19 s on 16 vCPUs (AMD EPYC)."]}}